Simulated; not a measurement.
{"formula": "CsKNbSeS2", "space_group": "P-1", "property": "orbital make-up of the electronic states", "method": {"name": "r²SCAN+rVV10, with Löwdin's projections of the states", "program": "our DFT code", "known_error": "In our tests on 61 crystals, our DFT code and VASP agreed within 0.05 eV on a centre and 1 point on a share nine times in ten, but another choice of orbitals often changes a share by 10 to 60% of itself, and typically moves a centre by 0.1 eV, or by 0.3 for an early metal's d and 0.7 for a metal's p."}, "notes": ["Our DFT code projects the states on free atoms' orbitals, made orthogonal by Löwdin's method, and our own script averages over energy, so counts and shares are approximate.", "A shell's centre is the mean energy of the middle 80% of its filled states, over all its element's atoms, and its marks are the means around their 10% and 90% points. Its count includes its share of the bonds, so a formally empty shell has one too.", "Energies are from the valence-band top, and states are counted down to −17 eV. A shell may have gaps between its marks, so its centre is a mean and needn't be a level. Weight in a distant band can pull a mark far out, and the centre too.", "The shares of the highest filled and the lowest empty state are means over any states that are degenerate with them. Those within 0.3 eV can differ, since a flatter band nearby can outweigh that state.", "The rest of the states lies in shells that aren't named, such as most elements' outer s, or in no orbital, as between the atoms. Most metals' empty p shells aren't projected on, so their neighbours' counts and shares take in part of that weight.", "The empty d shell of Cs isn't projected on, so the other atoms' shares take in part of that weight.", "These states are calculated without spin–orbit coupling, which would split Cs 5p and Se 4p.", "The remaining notes are on the crystal's structure and ground state.", "The gap in r²SCAN+rVV10 is typically 20 to 30% too narrow, by our tests."], "structure": {"cell": {"a": 7.226, "b": 7.825, "c": 8.576, "alpha": 75.8, "beta": 66.41, "gamma": 63.43}, "sites": [["Cs", "2i", 0.2116, 0.4116, 0.1859], ["K", "2i", 0.4254, 0.8251, 0.345], ["Nb", "2i", 0.1142, 0.9476, 0.8236], ["Se", "2i", 0.3027, 0.6219, 0.7438], ["S", "2i", 0.134, 0.1682, 0.597], ["S", "2i", 0.2604, -0.013, 0.01]], "relaxed_in": "r²SCAN+rVV10", "starting_structure": "a calculated one from the Open Quantum Materials Database"}, "values": {"filled_shells": {"Cs 5p": {"electrons_per_atom": 6.0, "centre_eV": -8.78, "lower_mark_eV": -8.9, "upper_mark_eV": -8.7}, "K 3p": {"electrons_per_atom": 6.0, "centre_eV": -14.22, "lower_mark_eV": -14.3, "upper_mark_eV": -14.1}, "Nb 4d": {"electrons_per_atom": 4.0, "centre_eV": null, "lower_mark_eV": null, "upper_mark_eV": -0.2}, "Se 4p": {"electrons_per_atom": 4.9, "centre_eV": -2.34, "lower_mark_eV": -3.4, "upper_mark_eV": -1.6}, "S 3p": {"electrons_per_atom": 4.7, "centre_eV": -3.08, "lower_mark_eV": -4.3, "upper_mark_eV": -1.8}}, "shares_within_0.3_eV_of_the_valence_band_top_percent": {"Nb 4d": 74, "S 3p": 12, "Se 4p": 5, "the rest": 9}, "shares_within_0.3_eV_of_the_conduction_band_bottom_percent": {"Nb 4d": 68, "S 3p": 12, "Se 4p": 11, "the rest": 8}, "shares_of_the_highest_filled_state_percent": {"Nb 4d": 73, "S 3p": 13, "Se 4p": 4, "the rest": 9}, "shares_of_the_lowest_empty_state_percent": {"Nb 4d": 68, "S 3p": 12, "Se 4p": 9, "the rest": 11}}, "ground_state": {"method": "r²SCAN+rVV10", "program": "our DFT code", "energy_above_hull_meV_per_atom": 49, "magnetic_order": "none"}, "notes_on_the_results": {"notes": ["Part of Nb 4d lies far down, among the s bands, which pull its lower mark down to −8.0 eV, and can pull its centre too, which comes out at −3.05 eV, so neither is given as a value.", "The highest energy at which Cs 5p holds most of the states is −8.62 eV, and the next band begins 3.95 eV above that. The highest energy at which K 3p holds most of the states is −14.12 eV, and the next band begins 0.70 eV above that."]}, "run_times": {"this_property": ["Our DFT code, r²SCAN+rVV10 single point with density of states (12 atoms, 4×4×4 k-mesh, 504-point k-mesh for the density of states): 71 s on 16 vCPUs (Intel Xeon)."]}}